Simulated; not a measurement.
{"formula": "C", "crystal": "diamond", "space_group": "Fd-3m", "property": "how much a point defect lowers the lattice thermal conductivity", "of": {"defect": "Ni between the atoms", "charge": 1, "unpaired_electrons": 1, "masses_amu": {"Ni": 58.7}, "1e20_per_cm3_as_percent_of_the_atoms": 0.056}, "series": ["Defects between the atoms in diamond, at a charge of +1, as scatterers of heat", "Ni between the atoms in diamond, at each charge, as a scatterer of heat", "Ni between the atoms in different crystals, at a charge of +1, as a scatterer of heat"], "method": {"programs": "VASP 6.6.1 for the forces, phono3py 4.13 for three-phonon scattering and the Boltzmann equation, FourPhonon 1.3 for four-phonon scattering, and our own scripts for the sum over the three lowest branches, isotope scattering (by Tamura's formula), relaxations, force constants and T-matrix", "steps": ["The defect's spin and starting structure were taken from a separate search of ours in VASP, among several structures. By that search's energies in r²SCAN, set against HSE06's band edges, this is its stable charge for Fermi levels from 0 to 0.76 eV above the valence-band top, in a gap of 5.3 eV.", "It was relaxed in r²SCAN in supercells of 64 and 216 sites, and from r²SCAN's structure in HSE06 and in PBEsol in 64, each at that method's own lattice constants, in a uniform background charge, with its spin held. Since one k-point can distort a defect in the small supercell, r²SCAN relaxed it there with 4 symmetric ones, and the force that one alone then leaves was taken out of the other two methods' relaxations. Its distances and stretching constants are given for the large supercell in r²SCAN, and for the small one in the other two. ", "In each of those, force constants were calculated for the guest and its first neighbours, and for any far-moved or spin-bearing atoms and their neighbours, by moves of ±0.02 Å, with symmetry used for equivalent atoms. In r²SCAN's small supercell that was done for the nearest 14 atoms, out to about the second neighbours, and every method takes the outer ones' part from there. HSE06 and PBEsol take the change from the small supercell to the large one from r²SCAN. Further out, to about 7 Å, the change in the force constants comes from the defect's strain and the pure crystal's third-order constants.", "Each phonon's rate of scattering is the T-matrix's, which holds to all orders for one defect in an endless crystal (after Mingo and others, 2010). It's averaged over the defect's orientations, multiplied by the concentration, and added to the phonon's other rates. A rate that is given for a frequency is a weighted mean over the phonons within about 12% of it, each scaled to it as the fourth power (or within about 20% and as the square, for the pure crystal's). So near a sharp resonance it can be far from the rate at that very frequency. Mass and bonds interfere, so their separate parts don't add up to the whole. A resonance here is a frequency at which one scattering channel's phase shift rises through an odd multiple of π/2, where that channel scatters as strongly as it can. It may be sharp or very broad, and is counted only if the shift goes on by at least 0.1π before it falls back. The shifts are found with the crystal's spectrum smoothed over about 0.2% of its highest frequency, so a resonance that needs a sharper feature of that spectrum, such as a flat band's edge, isn't counted. In 200 tests on coarser grids of frequencies and wavevectors, 96% gave the same result within 3%. In the others the lowest resonance moved by up to 60%, or was found on only one grid.", "The pure crystal was relaxed in each method, at 0 K and with no thermal expansion. HSE06's was relaxed in r²SCAN with the hybrid's change in the forces and stress added, as found in a supercell of 64 atoms.", "Its harmonic force constants come from moving each atom by ±0.02 Å, in r²SCAN in a supercell of 216 atoms. HSE06's and PBEsol's are those, plus the method's own difference from r²SCAN in 64 atoms. Each supercell has one k-point, away from Γ, and a cutoff of 420 eV.", "Its third- and fourth-order constants were fitted to the forces in small, randomly shaken supercells, in r²SCAN and in PBEsol. HSE06 has no fit of its own. It takes r²SCAN's, with the third order multiplied by 1.06, the ratio of the two methods' cubic forces in one shaken supercell.", "The conductivity is the lattice's alone, with three-phonon, four-phonon and natural isotope scattering, and is a mean over directions unless one is named. Relaxation times were summed over a mesh of 29,791 wavevectors, except in the three lowest branches, which our own script summed over 6,000 distinct ones that crowd towards Γ. There the three- and four-phonon rates are interpolated, with the three-phonon ones near Γ calculated on meshes two and four times as fine. For longer waves than were calculated, both are taken to fall as the square of the frequency. What the full solution of the Boltzmann equation adds to the relaxation times' result was taken from a mesh of 9,261 wavevectors, and the tunnelling between branches was added."], "known_error": "This method missed our pass mark against measurements at 300 K. For 11 impurities that give few free carriers, r²SCAN's added thermal resistivity is typically off by a factor of 1.6, either way, where the mark was 1.5. The worst three are off by 2.5 to 3, and the conductivity itself typically by 22%. Of 21 pairs of their samples that differ clearly, 15 are in the right order. A twelfth impurity gave no result. No interstitial is in that check. It's much worse for dopants that give free carriers. For five in Si, 3C-SiC and GaN, the measured added resistivity is typically four times r²SCAN's, and can be far more, probably because the carriers' own scattering is left out. So these values aren't those of a crystal with that many free carriers. The change in the force constants is cut off beyond the nearest atoms, in every method alike. Against r²SCAN's own forces for a frozen sound wave, on ten dopants, that put the bonds' part of the scattering off by about 10% in the middle of the acoustic band, and by a typical factor of 1.5 (2.7 at worst) at the lowest frequencies tested, either way. Against published calculations of 12 defects, r²SCAN's added resistivity is within 40% for nine. For three shallow dopants it's about two to four times smaller than theirs, which we haven't explained."}, "results": {"r²SCAN": {"mean_conductivity_at_300_K_without_free_carriers_W_per_m_K": {"pure": 2250, "1e17 per cm³": 2220, "1e18 per cm³": 1970, "1e19 per cm³": 1080, "1e20 per cm³": 266, "1e21 per cm³": 50.5}, "defects_per_cm3_that_lower_it_by": {"a tenth": 7.7e+17, "half": 9.1e+18}, "with_1e20_defects_per_cm3": {"fall_at_300_K_percent": 88, "added_thermal_resistivity_at_300_K_m_K_per_kW": 3.3, "conductivity_at_300_K_with_part_of_the_scattering_W_per_m_K": {"the change of the bonds alone, as if the guest had no mass": 255}, "other_conductivities_W_per_m_K": {"at 200 K": {"pure": 4770, "with_defects": 276}, "at 400 K": {"pure": 1540, "with_defects": 277}, "at 600 K": {"pure": 964, "with_defects": 279}, "with boundaries that limit free paths to 20 nm, at 300 K": {"pure": 77.9, "with_defects": 54.5}, "with boundaries that limit free paths to 100 nm, at 300 K": {"pure": 314, "with_defects": 119}, "with boundaries that limit free paths to 1000 nm, at 300 K": {"pure": 1220, "with_defects": 178}}, "below_which_half_of_the_heat_is_carried_by_relaxation_times_at_300_K": {"frequency_THz": {"pure": 14}, "free_path_nm": {"pure": 500}}, "mean_scattering_rates_of_phonons_at_300_K_per_ns": {"4 THz": {"in_the_pure_crystal": 4.3}, "6 THz": {"in_the_pure_crystal": 8.7}, "8 THz": {"in_the_pure_crystal": 13}, "12 THz": {"in_the_pure_crystal": 19}, "16 THz": {"in_the_pure_crystal": 21}, "24 THz": {"in_the_pure_crystal": 40}}}, "lowest_resonance": {"frequency_THz": 1.2}, "the_guest's_neighbours": [{"to": "1 C", "distance_Å": 1.66, "stretching_constant_eV_per_Å2": 34.3}, {"to": "2 C", "distance_Å": 1.76, "stretching_constant_eV_per_Å2": 23.3}, {"to": "2 C", "distance_Å": 1.82, "stretching_constant_eV_per_Å2": 18.8}, {"to": "2 C", "distance_Å": 1.88, "stretching_constant_eV_per_Å2": 11.8}, {"to": "2 C", "distance_Å": 1.99, "stretching_constant_eV_per_Å2": 7.6}], "principal_stiffnesses_against_moving_that_atom_alone_eV_per_Å2": {"Ni": [18.7, 36.6, 59.3]}}, "HSE06": {"no_result": "Relaxed in HSE06 with one k-point, an atom moved 0.09 Å from its place in r²SCAN. But with the effect of 4 symmetric k-points added, as found in r²SCAN, the structure that it reached lies 0.035 eV above its unrelaxed start. This defect's state depends on the k-points, though, and the symmetric ones can then hide a real distortion. So we can't tell whether that move is real, and no values are given."}, "PBEsol": {"no_result": "Set in the endless crystal, the defect's force constants in PBEsol leave one distortion unstable, though the supercell showed no clear instability. So it lies too near an instability for harmonic scattering rates."}}, "structure": {"host": {"cell_in_Å": {"r²SCAN": {"a": 3.561}, "HSE06": {"a": 3.543}, "PBEsol": {"a": 3.555}}, "sites_in_r²SCAN": [["C", "8a", 0.125, 0.125, 0.125]], "origin_choice": 2, "starting_structure": "a measured one from the Crystallography Open Database"}, "the_guest's_place_in_r²SCAN_as_fractions_of_the_cell": [0.807, 0.351, 0.851], "nearby_atoms_in_r²SCAN_in_Å_from_the_guest_with_x_along_a_and_y_in_the_plane_of_a_and_b": [["Ni", 0.0, 0.0, 0.0], ["C", -0.55, -1.11, -1.11], ["C", -0.76, 1.12, 1.12], ["C", -1.72, 0.25, 0.25], ["C", 1.23, -0.84, 1.05], ["C", 1.23, 1.05, -0.84], ["C", 0.25, -1.86, 0.01], ["C", 0.25, 0.01, -1.86], ["C", 0.24, 0.1, 1.97], ["C", 0.24, 1.97, 0.1], ["C", 2.1, 0.09, 0.09]]}, "notes": {"on all the methods": ["These values are for this defect alone, spread at random, with no clusters or precipitates. The higher concentrations may be far more than the crystal can dissolve.", "A charged defect comes with free carriers or with other defects that balance its charge, and their own scattering is left out, as is any heat that carriers conduct. For a shallow dopant, the free carriers can scatter more than the dopant does.", "Scattering by the defect's spin, or by its hopping between equivalent distortions, is left out.", "Spin–orbit coupling is left out.", "In r²SCAN, the added resistivity at 1e20 per cm³ changes by 0.56% without the finest mesh of wavevectors, by relaxation times, and by 0.1% if the second neighbours' own force constants come from the strain alone.", "The pure crystal's own force constants and scattering rates were calculated once beforehand, in 65 core-hours, which the runs below leave out.", "VASP prints its BRMIX warning once in a charged cell's first, rough run, since that starts from neutral atoms' density. That one is harmless."], "on r²SCAN": ["The guest is held so loosely that it would move by 0.25 Å (root mean square) along its softest direction at 300 K, against 0.03 Å in the pure crystal. Harmonic force constants describe that poorly, so these values are rough."]}, "run_times": ["r²SCAN relaxation in VASP, 5 runs (65 to 217 atoms): 194 to 1,326 s each on 32 vCPUs (AMD EPYC, Intel Xeon).", "r²SCAN relaxation in VASP, 3 runs (65 atoms): 159 to 252 s each on 16 vCPUs (AMD EPYC).", "r²SCAN force constants in VASP (65 atoms): 2,154 s on 16 vCPUs (Intel Xeon).", "the change in the force constants, and the supercell's stability, 5 runs: 1 to 2 s each on 4 vCPUs (AMD EPYC, Intel Xeon).", "r²SCAN force constants in VASP, 9 runs (217 atoms): 914 to 1,734 s each on 32 vCPUs (AMD EPYC).", "the T-matrix, and the Boltzmann equation in phono3py, 2 runs: 309 to 388 s each on 16 vCPUs (AMD EPYC, Intel Xeon).", "the scattering's phase shifts, for any resonances, 2 runs: 71 to 91 s each on 16 vCPUs (AMD EPYC, Intel Xeon).", "HSE06 relaxation in VASP, 4 runs (65 atoms): 216 to 1,594 s each on 16 vCPUs (AMD EPYC).", "HSE06 single point, with the orbitals' phases, in VASP, 2 runs (65 atoms): 698 to 892 s each on 16 vCPUs (AMD EPYC).", "HSE06 force constants in VASP, 4 runs (65 atoms): 7,708 to 26,684 s each on 16 vCPUs (AMD EPYC).", "PBEsol relaxation in VASP (65 atoms): 91 s on 16 vCPUs (AMD EPYC).", "PBEsol force constants in VASP (65 atoms): 1,341 s on 16 vCPUs (AMD EPYC).", "the T-matrix, and the Boltzmann equation in phono3py, with no result: 30 s on 16 vCPUs (AMD EPYC)."]}